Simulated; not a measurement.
{"formula": "Fe3Ir", "space_group": "P6_3/mmc", "property": "magnetic ground state among collinear orders", "method": {"name": "r²SCAN", "program": "dft", "known_error": "On metals of V to Ni other than oxides and halides in our tests, it told rightly whether a magnet has a net moment or is an antiferromagnet in 82 of 96, made strong magnets' net moments 14% too large on average, and gave moments to 13 of 22 that have no magnetic order. Its competing phases and elements may have used any of our builds. Put on one zero, their energies agreed within 0.13 meV per atom in nine of ten, but about one magnetic run in fifty ended in another state."}, "notes": ["The moments are spins alone, and a site's is that within a sphere whose radius is about 0.4 of its atom's shortest bond.", "The values with spin–orbit coupling rest on a further run, with no atom moved and the spins started along c. All the others leave it out.", "r²SCAN puts the magnetic metals Cr, Fe and Co too low in energy beside many of their compounds, so one that has been made can seem unstable, most of all where that element is among its competing phases.", "Plain r²SCAN's moments in the antiferromagnetic metals that we tested were about right where the measured ones are large, but 1 to 2 μB too high where those are about 2 μB or less. Plain r²SCAN also gives moments, small or large, to many metals that have no magnetic order."], "caution": "Some of these results are doubtful; see the notes after them.", "structure": {"cell": {"a": 5.188, "c": 4.31}, "sites": [["Fe", "6h", 0.8323, 0.6646, 0.25], ["Ir", "2c", "1/3", "2/3", 0.25]], "relaxed_in": "r²SCAN", "starting_structure": "a calculated one from the Open Quantum Materials Database"}, "values": {"magnetic_order": "antiferromagnetic", "kind_of_order_is_decided_in_this_method": true, "net_moment_μB_per_formula_unit": 0.0, "site_moments_μB": {"Fe": [2.92, -2.92, 2.78, -2.78], "Ir": [0.07, -0.07]}, "with_spin_orbit": {"sizes_of_spin_moments_μB": {"Fe": {"from": 2.78, "to": 2.91}}}, "without_it_on_the_same_k_points": {"sizes_of_spin_moments_μB": {"Fe": {"from": 2.79, "to": 2.92}}}, "list_of_orders": [{"order": "parallel spins", "energy_meV_per_magnetic_atom": 0}, {"order": "the ground state's order (spins opposed in 2/3 of the Fe–Fe pairs at 2.57 Å, none at 2.63 Å and all at 2.70 Å)", "energy_meV_per_magnetic_atom": 22}, {"order": "spins opposed in none of the Fe–Fe pairs at 2.57 Å, none at 2.63 Å and half at 2.70 Å", "energy_meV_per_magnetic_atom": 36}, {"order": "spins opposed in none of the Fe–Fe pairs at 2.57 Å, 2/3 at 2.63 Å and 1/3 at 2.70 Å", "energy_meV_per_magnetic_atom": 70}]}, "ground_state": {"method": "r²SCAN", "program": "dft", "energy_above_hull_meV_per_atom": 167}, "notes_on_the_results": {"notes": ["By their coarse meshes of k-points, the list's energies can be several meV off.", "The crystal lies 167 meV per atom above another structure of this formula, one built by analogy with a form of Fe₃Co, in space group P4/mmm.", "Spins are opposed in 2/3 of the Fe–Fe pairs at 2.58 Å and in none at 2.61 Å.", "This is the lowest state found from 16 collinear starts. The list's distances and energies, per Fe, are from rougher runs with fewer k-points, on the structure to which parallel spins first relaxed. With the two compared states relaxed and with the full k-points, this state lies 4.2 meV per Fe below parallel spins. The list leaves out further states, from +78 up.", "Parallel spins gain 8.5 meV per Fe by a distortion that changes the crystal's symmetry, to which an opposed order led, and the comparison allows for that.", "In its magnetic order, a distortion strains the crystal by up to 2.3% and shifts atoms by up to 0.05 Å, which is averaged out in the structure that is given."]}}